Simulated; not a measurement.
{"formula": "Ag2GeO3", "space_group": "P2_12_12_1", "property": "relaxed structure and formation energy", "method": {"name": "r²SCAN", "program": "dft", "known_error": "On oxides and halides in our tests, it missed measured formation enthalpies by 0.07 eV per atom and volumes by 1% on average. Its competing phases and elements may have used one too. Put on one zero, their energies agreed within 0.13 meV per atom in nine of ten, but about one magnetic run in fifty ended in another state."}, "notes": ["A learned potential took the relaxation's first steps, and DFT finished it. No distortion of lower symmetry was looked for, except any that an order of spins or orbitals brings, so the crystal may be unstable against one.", "The hull is built from a list of measured and predicted phases of these elements, in the same method. Most of those were relaxed by a learned potential and then loosely by DFT, which in a few left the potential's cell as it was.", "In our tests the cohesive energies of 22 transition metals missed by 0.4 eV per atom on average, and a compound carries its elements' errors in proportion.", "A label such as Ag1 counts that element's sites, in the structure's order.", "The formation energy is relative to fcc Ag, diamond Ge and O₂ molecules.", "r²SCAN puts Cu's and Ag's filled d levels too high, so such a compound's gap is typically 0.8 to 1.5 eV too narrow, and can close."], "caution": "Some of these results are doubtful; see the notes after them.", "values": {"formation_energy_eV_per_atom": -0.977, "energy_above_hull_meV_per_atom": 15, "cohesive_energy_eV_per_atom": 4.0, "band_gap_eV": 0.43, "gap_is_direct": false, "least_direct_gap_eV": 0.51, "density_g_per_cm3": 6.5, "volume_Å3_per_atom": 14.32, "magnetic_order": "none", "dimensions_of_bonding": 3, "is_polar": false, "nearest_neighbours_Å": {"Ge–O": 1.73, "Ag–O": 2.14}, "neighbours": {"Ag1": "4 O at 2.30 to 2.67 Å and 2 Ag at 2.91 and 2.93 Å", "Ag2": "4 O (2 at 2.14 to 2.19 and 2 at 2.46 to 2.66 Å, the nearest two 174° apart) and 2 Ag at 2.91 and 2.93 Å [AgO₄, with angles of 85 to 174°]", "Ge": "4 O (1 at 1.73, 1 at 1.75 and 2 at 1.79 Å) [GeO₄ tetrahedron, angles 106 to 113°]", "O1": "1 Ge at 1.73 Å and 3 Ag (1 at 2.14, 1 at 2.46 and 1 at 2.50 Å)", "O2": "1 Ge at 1.75 Å and 3 Ag (1 at 2.19, 1 at 2.30 and 1 at 2.31 Å)", "O3": "2 Ge at 1.79 Å (124° apart) and 2 Ag at 2.66 and 2.67 Å"}, "shortest_distances_of_other_pairs_Å": {"Ge–Ge": 3.16, "Ag–Ge": 3.32}, "lowest_mixture_of_other_formulas": [{"formula": "Ag4GeO4", "space_group": "P4_2/n", "share_of_atoms": 0.75, "formation_energy_eV_per_atom": -0.717, "structure_is_by_analogy": true}, {"formula": "GeO2", "space_group": "P4_2/mnm", "share_of_atoms": 0.25, "formation_energy_eV_per_atom": -1.818, "structure_is_from": "the Materials Project"}], "energy_above_that_mixture_meV_per_atom": 15}, "measured": ["Measured on Ag2GeO3 (phase not stated): band gap 1.8 eV."], "structure": {"cell": {"a": 4.655, "b": 6.985, "c": 10.569}, "sites": [["Ag", "4a", 0.0174, 0.1039, 0.2729], ["Ag", "4a", 0.0905, 0.1292, 0.6245], ["Ge", "4a", 0.019, 0.6319, 0.5646], ["O", "4a", 0.1516, 0.9154, 0.959], ["O", "4a", 0.1945, 0.6436, 0.7107], ["O", "4a", 0.2279, 0.3282, 0.9404]], "relaxed_in": "r²SCAN", "before_relaxation": {"source": "a calculated one from the Materials Project", "space_group": "P2_12_12_1", "cell": {"a": 4.67, "b": 6.978, "c": 10.538}, "sites": [["Ag", "4a", 0.0194, 0.1066, 0.2742], ["Ag", "4a", 0.0902, 0.1275, 0.6255], ["Ge", "4a", 0.0233, 0.6305, 0.5639], ["O", "4a", 0.1474, 0.9136, 0.9609], ["O", "4a", 0.1984, 0.6407, 0.7109], ["O", "4a", 0.2229, 0.3277, 0.9399]]}}, "notes_on_the_results": {"notes": ["With a gap as narrow as this crystal's, r²SCAN can put the wrong valley lowest, as it does in Ge.", "Through its 4 O, each Ag shares edges with 2 Ag, and corners with 3 Ag (Ag–O–Ag 100 to 116°) and 5 Ge. Through its 4 O, Ge shares corners with 10 Ag and 2 Ge (Ge–O–Ge 124°).", "The Ag₄GeO₄ in the mixture lies 17 meV per atom below a measured form, which is in space group P-1 (COD 8103406).", "Another structure of this formula, one built by analogy in space group P6_322, lies 26 meV per atom above the crystal.", "The relaxed crystal is itself among the listed phases, one from the Materials Project, and the Materials Project or the COD lists a sample in its space group.", "No lower state came from starting with parallel or opposed spins.", "The band gap is indirect, from a point near k = (0, 0.23, 0) to Γ. At their nearest, the two edges' k-points lie 0.21 Å⁻¹ apart. The least direct gap lies at a point near k = (0, 0.07, 0). Here k is in the reciprocal axes of the conventional cell."]}, "run_times": {"relaxation_and_ground_state": ["r²SCAN single point, 5 runs (24 atoms): from 11 s (36 k-points, light settings) to 77 s (120 k-points) on 4 vCPUs, summing to 3.5 min.", "r²SCAN relaxation (24 atoms, 48 k-points, 5 steps): 32 s on 4 vCPUs (AMD EPYC).", "r²SCAN single point with band energies (24 atoms, 105 k-points, bands at 101 k-points): 4 s on one H100 GPU.", "r²SCAN single point with band energies, 2 runs (24 atoms, 105 k-points): 34 s (bands at 14 k-points) and 2.0 min (bands at 17 k-points) on 4 vCPUs.", "Together these used 27 vCPU-minutes and 4 s of an H100."]}}